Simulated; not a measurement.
{"step": "cyclo[CH2CH2CH2CHCHCH]* → chd* + H*", "abbreviations": {"chd": "1,3-cyclohexadiene, C6H8"}, "face": "Ru(10-15)", "about": "Part of a network of reactions for the thermal atomic layer deposition of Ru on itself. The slab was cut from the crystal at rev-vdW-DF2's lattice (a = 2.711, c = 4.276 Å), and is 7.2 Å thick, with its lowest 50% of atoms held. It has narrow (0001) terraces, between steps of both close-packed sorts. In rev-vdW-DF2's tests of this slab with Cl, CO and an adatom, a finer k-mesh than the energies' moved an energy of adsorption by up to 0.01 eV (0.6%), a wider cell (where the site was the same) by 0.01 eV (0.6%), and more held layers by 0.13 eV (7.0%), where the percentages are of those energies' mean size.", "method": "Plane-wave PAW DFT in our DFT code. rev-vdW-DF2 made the structures and vibrations, from starts that learned potentials proposed, and r²SCAN+rVV10, optB88-vdW and RPBE are single points on those structures. optB88-vdW is close kin to rev-vdW-DF2, so their agreement shows little, and RPBE has no dispersion, so it binds large fragments too weakly. A star marks what is adsorbed. Each fragment is alone in its cell on a clean face, where a film that grows is crowded and rough. Energies are electronic, with no zero-point energy unless they say so. The slab is Ru80, with its lowest 40 atoms held, in a cell of 1.35 nm² by 25 Å, with a dipole correction. Its k-mesh is 2×2 shifted for structures and 3×3 for energies, which are extrapolated from a Gaussian smearing of 0.2 eV. Each energy had a search for lower electronic states. rev-vdW-DF2's also tested for a magnet, and the other methods have spin only where it found one. Wavenumbers are with the slab held still, so by the reduced mass the stretch of a bond to one of its atoms is too low, by up to about half where that atom is much the lighter. Reactants and products are each at their lowest found, and apart, from runs that aren't among those timed here. Atoms count as bonded within 1.22 times the sum of their covalent radii plus 0.1 Å, and hollows of different stacking aren't told apart.", "search": "The learned potential PET-MAD began 18 scans and 40 guesses with the bonds half made, and refined the lowest, which it also tried at 24 other places. Another learned potential climbed from 32 copies of the lowest tops. DFT tried 4 of the lowest paths, and a lower one may exist. Moves between sites and conformers are taken to be faster than the step. One calculator jumped between all these structures, which is the likely cause of any warning on its trajectory's energy.", "known_errors": ["Against 15 barriers of small molecules on Ru, Rh, Ir and NiAl, derived from measurements (three are those of functionals that match molecular beams, one of them RPBE), the mean absolute error was 0.41 eV (46% of the mean size) in rev-vdW-DF2, 0.50 (55%) in r²SCAN+rVV10, 0.35 (39%) in optB88-vdW and 0.16 (18%) in RPBE. On average rev-vdW-DF2 put the 7 from the gas 0.56 eV (77%) too low, the 5 splittings on the surface 0.29 eV (31%) too low and the 3 recombinations 0.28 eV (22%) too high. In rev-vdW-DF2, 29 differences between them of over 0.2 eV (0.87 on average) were 58% off, and 86% had the right sign. So rev-vdW-DF2 missed our pass mark (0.2 eV and 25%, with differences under 50% off and 85% right in sign). RPBE met it. Trends between faces are barely tested. No measured case had a halogen, a precursor or a large ligand, or was on Mo or a silicide.", "A random 162 steps were searched again on PET-MAD alone, about three times as hard and from another seed. In rev-vdW-DF2 its top was over 0.1 eV lower (about 14% of a typical barrier) in 24, and that much higher in 11. Only 10 of the lower ones were converged saddles that lead to the products, and those were at most 0.5 eV lower.", "As a test of the program alone, VASP made r²SCAN+rVV10 single points on the same structures for 1099 steps of smaller fragments without spin. Its barriers differed from our DFT code's by a mean 0.004 eV (0.6% of their mean size), and by at most 0.03."], "outcome": "The top is a saddle that was converged on DFT's forces, with a negative curvature along its mode. DFT relaxations from its two sides gave the structures before and after it. Those could stop at 0.05 eV/Å, so either may be a shelf and no true minimum.", "top_above_the_reactants_eV": {"rev-vdW-DF2": 0.18, "r²SCAN+rVV10": 0.16, "optB88-vdW": 0.3, "RPBE": 0.3, "range": "0.14 eV, 60% of their mean size (0.14 eV without RPBE)"}, "reaction_energy_eV": {"rev-vdW-DF2": -0.47, "r²SCAN+rVV10": -0.55, "optB88-vdW": -0.39, "RPBE": -0.31, "range": "0.24 eV, 56% of their mean size (0.16 eV without RPBE)", "signs": "agree"}, "rates": {"about": "By transition-state theory, at kT/h over the highest in free energy of the top and the two sides, with no tunnelling, diffusion or count of equivalent paths. Where two fragments meet, a constant is per site, and is to be multiplied by both coverages. The adsorbate's atoms vibrate harmonically on a rigid slab, with imaginary modes and those under 50 cm⁻¹ raised to that, which understates the entropy of what is loosely bound.", "°C": [200, 300, 400], "forward": {"rev-vdW-DF2_zero_point_change_to_the_top_eV": -0.14, "rev-vdW-DF2_prefactor_over_the_top_at_300_°C_per_s": "8.0e+12", "log10_rate_constant_per_s": {"rev-vdW-DF2": [12.4, 12.6, 12.7], "r²SCAN+rVV10": [12.6, 12.7, 12.8], "optB88-vdW": [11.2, 11.6, 11.8], "RPBE": [11.2, 11.5, 11.8], "range": [1.4, 1.2, 1.0], "range_without_RPBE": [1.4, 1.1, 1.0]}}, "backward": {"rev-vdW-DF2_zero_point_change_to_the_top_eV": 0.01, "rev-vdW-DF2_prefactor_over_the_top_at_300_°C_per_s": "7.3e+12", "log10_rate_constant_per_s": {"rev-vdW-DF2": [5.7, 7.0, 7.9], "r²SCAN+rVV10": [5.1, 6.5, 7.5], "optB88-vdW": [5.4, 6.8, 7.7], "RPBE": [6.3, 7.4, 8.3], "range": [1.2, 0.9, 0.8], "range_without_RPBE": [0.6, 0.5, 0.4]}}}, "in_rev-vdW-DF2": {"apart": {"cyclo[CH2CH2CH2CHCHCH]*": "C to 2 Ru; C to 1 Ru (×2)", "chd*": "C to 1 Ru (×4)", "H*": "H to 2 Ru"}, "along_the_path": {"before": {"eV_against_the_top_on_the_structures_mesh": -0.09, "parting_C5–H7_Å": 1.21, "bonded": "C to 1 Ru (×4); H to 1 Ru"}, "top": {"eV_against_the_top_on_the_structures_mesh": 0.0, "parting_C5–H7_Å": 1.5, "bonded": "C to 1 Ru (×4); H to 1 Ru"}, "after": {"eV_against_the_top_on_the_structures_mesh": -0.43, "parting_C5–H7_Å": 2.43, "bonded": "C to 1 Ru (×4); H to 3 Ru"}}, "at_the_top": {"bonds_to_the_slab_Å": {"C1–Ru(s)": [2.19], "C3–Ru(s)": [2.21], "C5–Ru(s)": [2.29], "H7–Ru(s)": [1.72], "C14–Ru(s)": [2.21]}, "own_bonds_Å": {"C1–C3": 1.45, "C3–C5": 1.45, "C5–C8": 1.52, "C8–C11": 1.53, "C1–C14": 1.43, "C11–C14": 1.52}, "bader_charge_e": -0.24, "bader_charges_e": {"C1": -0.12, "C3": -0.11, "C5": -0.09, "C8": 0.06, "C11": 0.04, "C14": -0.13}, "work_function_eV": {"clean": 4.87, "with_it": 4.23}, "d_band_centre_of_the_bonded_atoms_when_clean_eV": -1.32, "largest_move_of_a_slab_atom_Å": 0.08, "wavenumbers_cm-1": "784i 54 80 95 185 225 319 344 406 445 505 552 602 716 744 801 825 853 879 914 957 976 1044 1093 1105 1122 1154 1200 1258 1296 1316 1347 1378 1388 1421 1428 1697 2657 2912 2950 2971 3003 3037 3050 3063", "structure_Å": "C1 0.00 0.00 1.91; H2 -0.95 0.52 2.08; C3 -0.03 -1.45 1.83; H4 -1.01 -1.94 1.87; C5 1.15 -2.21 2.20; H6 0.93 -3.18 2.65; H7 1.88 -2.88 1.07; C8 2.28 -1.45 2.88; H9 3.21 -2.04 2.87; H10 1.97 -1.34 3.94; C11 2.53 -0.06 2.29; H12 3.17 0.53 2.97; H13 3.15 -0.17 1.37; C14 1.24 0.70 2.02; H15 1.20 1.73 2.37; Ru(s) 0.61 0.61 -0.10; Ru(s) 0.89 -2.08 -0.07"}}, "run_times": ["a search for a fragment's poses with the learned potential PET-MAD (95 atoms): 1,076 s on 16 vCPUs (Intel Xeon).", "a search for a step's saddles with the learned potential PET-MAD (95 atoms): 843 s on 16 vCPUs (AMD EPYC).", "rev-vdW-DF2 search for a saddle and its ends in our DFT code, with the learned potential PET-MAD choosing the steps, 2 runs (95 atoms): 451 to 747 s each on 16 vCPUs (AMD EPYC).", "rev-vdW-DF2 relaxation of a slab in our DFT code (80 atoms): 45 s on 16 vCPUs (AMD EPYC).", "rev-vdW-DF2 single point on a slab in our DFT code, with a search for lower electronic states, 3 runs (80 to 95 atoms): 31 to 414 s each on 16 vCPUs (AMD EPYC).", "r²SCAN+rVV10 single point on a slab in our DFT code, with a search for lower electronic states, 2 runs (80 to 95 atoms): 170 to 363 s each on 16 vCPUs (AMD EPYC, Intel Xeon).", "optB88-vdW single point on a slab in our DFT code, with a search for lower electronic states, 2 runs (80 to 95 atoms): 45 to 146 s each on 16 vCPUs (AMD EPYC, Intel Xeon).", "RPBE single point on a slab in our DFT code, with a search for lower electronic states, 2 runs (80 to 95 atoms): 39 to 50 s each on 16 vCPUs (AMD EPYC).", "searches for saddles and their ends with a learned potential, and not DFT (95 atoms): 25 s on one shared H100.", "rev-vdW-DF2 force constants of an adsorbate by finite differences in our DFT code, 3 runs (95 atoms): 689 to 3,032 s each on 16 vCPUs (AMD EPYC, Intel Xeon)."]}